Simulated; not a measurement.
{"formula": "Ba3Al2Ge4", "space_group": "C2/m", "property": "electric field gradients and quadrupole couplings", "method": {"name": "r²SCAN", "program": "dft", "known_error": "In our tests on 74 crystals, 83 quadrupole couplings of various elements lay typically 10% from the measured ones, and within 25% four times in five, though small ones can be far off."}, "notes": ["The gradients are for atoms at rest. Vzz is the tensor's principal value of largest size. A coupling is the size of eQVzz/h, for the isotope's tabulated quadrupole moment Q (Stone, IAEA, INDC(NDS)-0833, 2021). A site's number counts its element's sites in the structure's order."], "caution": "Some of these results are doubtful; see the notes after them.", "values": {"sites": {"Ba1": {"Vzz_1e21_V_per_m2": -9.42, "asymmetry": 0.21, "isotope": "137Ba", "quadrupole_coupling_size_MHz": 53.8, "highest_NQR_line_MHz": 27.1}, "Ba2": {"Vzz_1e21_V_per_m2": 4.28, "asymmetry": 0.42, "isotope": "137Ba", "quadrupole_coupling_size_MHz": 24.4, "highest_NQR_line_MHz": 12.6}, "Al": {"Vzz_1e21_V_per_m2": 0.89, "asymmetry": 0.48, "Vzz_axis": "at 48° to its shortest bond (to Ge)", "isotope": "27Al", "quadrupole_coupling_size_MHz": 3.16, "highest_NQR_line_MHz": 0.91}, "Ge1": {"Vzz_1e21_V_per_m2": -2.16, "asymmetry": 0.5, "isotope": "73Ge", "quadrupole_coupling_size_MHz": 10.2, "highest_NQR_line_MHz": 1.67}, "Ge2": {"Vzz_1e21_V_per_m2": 6.1, "asymmetry": 0.88, "isotope": "73Ge", "quadrupole_coupling_size_MHz": 28.9, "highest_NQR_line_MHz": 4.5}}}, "structure": {"cell": {"a": 17.578, "b": 4.401, "c": 7.524, "beta": 114.8}, "sites": [["Ba", "2a", 0, 0, 0], ["Ba", "4i", 0.1502, 0, 0.5707], ["Al", "4i", 0.3284, 0, 0.0514], ["Ge", "4i", 0.2037, 0, 0.153], ["Ge", "4i", 0.4854, 0, 0.3302]], "relaxed_in": "r²SCAN", "starting_structure": "a calculated one from the Alexandria database"}, "ground_state": {"method": "r²SCAN", "program": "dft", "energy_above_hull_meV_per_atom": 49, "magnetic_order": "none"}, "notes_on_the_results": {"notes": ["By Löwdin's projections, Al's p orbital along the axis of Vzz holds 0.61 electrons, and the two across it 0.65 each on average. These counts move charge from anions to cations, so they compare only between sites with like neighbours, and to about 0.03 electron. In our tests an imbalance of under 0.2 electron followed the gradient poorly.", "At Ba1, Ba2, Ge1 and Ge2, a coarser mesh of k-points may change the gradient by up to a quarter, or by 0.04 × 10²¹ V/m² where it is small.", "Where the asymmetry is near 1, Vzz's sign and axis say little.", "The remaining notes are on the crystal's structure and ground state.", "The crystal lies 49 meV per atom above another structure of this formula, one built by analogy with a form of Sr₃Al₂Ge₄, in space group C2/m too but with its atoms arranged differently."]}, "run_times": {"this_property": ["r²SCAN single point with electric field gradients, 2 runs (9 atoms): 38 s (1,536 k-points) and 41 s (800 k-points) on 16 vCPUs (Intel Xeon).", "r²SCAN single point (9 atoms, 384 k-points): 18 s on 16 vCPUs (Intel Xeon).", "Together these used 26 vCPU-minutes."]}}